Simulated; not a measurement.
{"formula": "C12H16O2", "space_group": "P-1", "property": "band gap under pressure", "method": {"name": "r²SCAN+rVV10, from cells of slightly less and more volume with the shape and atoms relaxed, at 0 K", "program": "dft", "known_error": "In our tests of r²SCAN on nine mostly stiff crystals without moments, the gap's dE/d ln V was on average 1.0 eV from the measured one and its dE/dP 7 meV per GPa, though a soft crystal's error per GPa can be many times that."}, "notes": ["Its molecules, chains or layers are only weakly bound to one another, so the modulus, and any slope per GPa, is rough.", "The remaining notes are on the crystal's structure and ground state.", "In a crystal of molecules, the gap in r²SCAN+rVV10 was typically 35 to 45% narrower than by G₀W₀ in our tests."], "caution": "Some of these results are doubtful; see the notes after them.", "values": {"gap_slope_with_pressure_meV_per_GPa": -14.2, "gap_slope_with_log_volume_eV": 0.16, "least_direct_gap_slope_with_log_volume_eV": 0.0, "hydrostatic_bulk_modulus_GPa": 11.4}, "structure": {"cell": {"a": 6.262, "b": 6.733, "c": 12.61, "alpha": 74.24, "beta": 77.62, "gamma": 68.33}, "sites": [["C", "2i", 0.0168, 0.2092, 0.0764], ["C", "2i", 0.0295, 0.7177, 0.6675], ["C", "2i", 0.0409, 0.5523, 0.7806], ["C", "2i", 0.0892, 0.8732, 0.7201], ["C", "2i", 0.1208, 0.9452, 0.2454], ["C", "2i", 0.1421, 0.6906, 0.8269], ["C", "2i", 0.1939, 0.1983, 0.3834], ["C", "2i", 0.1984, 0.3316, 0.7582], ["C", "2i", 0.2169, 0.0195, 0.1266], ["C", "2i", 0.2404, 0.599, 0.5909], ["C", "2i", 0.2721, 0.3566, 0.6343], ["C", "2i", 0.3909, 0.5831, 0.8503], ["H", "2i", 0.0742, 0.3289, 0.0108], ["H", "2i", 0.0815, 0.8537, 0.9603], ["H", "2i", 0.1234, 0.4605, 0.1721], ["H", "2i", 0.1894, 0.0707, 0.4584], ["H", "2i", 0.148, 0.3123, 0.6036], ["H", "2i", 0.2201, 0.3329, 0.406], ["H", "2i", 0.2115, 0.6567, 0.5038], ["H", "2i", 0.2256, 0.937, 0.6716], ["H", "2i", 0.2908, 0.8846, 0.0833], ["H", "2i", 0.3441, 0.1311, 0.3254], ["H", "2i", 0.3629, 0.0692, 0.1307], ["H", "2i", 0.3959, 0.629, 0.5987], ["H", "2i", 0.4029, 0.4534, 0.9256], ["H", "2i", 0.4454, 0.2449, 0.615], ["H", "2i", 0.4515, 0.7055, 0.8646], ["H", "2i", 0.5073, 0.5095, 0.7831], ["O", "2i", 0.202, 0.7685, 0.3058], ["O", "2i", 0.2514, 0.1619, 0.8272]], "relaxed_in": "r²SCAN+rVV10", "starting_structure": "a measured one from the Crystallography Open Database"}, "ground_state": {"method": "r²SCAN+rVV10", "program": "dft", "energy_above_hull_meV_per_atom": 152, "band_gap_eV": 3.56, "magnetic_order": "none"}, "notes_on_the_results": {"notes": ["With 2% less and more volume (steps of 0.02 in ln V), and the shape and atoms relaxed, the pressure changes by +0.25 and −0.21 GPa, which is a bulk modulus of 11.4 GPa. Each 1% of volume changes a by 0.42%, b by 0.22% and c by 0.34%, and the angles too.", "The r²SCAN+rVV10 gap changes by −3 meV when squeezed and by +3 meV when stretched, so dE/d ln V is 0.16 eV and dE/dP is −14.2 meV per GPa.", "The least direct gap changes by 0 meV when squeezed and by 0 meV when stretched, so its dE/d ln V is 0.00 eV and its dE/dP is 0.0 meV per GPa.", "A slope of under 1 eV in the volume is within the method's error, so even its sign is unsure.", "The remaining notes are on the crystal's structure and ground state.", "Its volume ends 6% smaller than in the measured structure from which it began. The calculation leaves out thermal and zero-point expansion."]}, "run_times": {"this_property": ["r²SCAN+rVV10 relaxation in a fixed cell, 11 runs (60 atoms, 90 k-points): from 30 s (2 steps) to 82 s (8 steps) on 16 vCPUs (Intel Xeon), summing to 11 min.", "r²SCAN+rVV10 single point with band energies, 3 runs (60 atoms, 24 k-points, bands at 62 k-points): 11 to 19 s each on 16 vCPUs (Intel Xeon), summing to 47 s.", "Together these used 3.0 vCPU-hours."]}}